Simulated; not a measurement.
{"formula": "FrNpF6", "space_group": "P-1", "property": "orbital make-up of the electronic states", "method": {"name": "r²SCAN+U (U = 1 eV on Np), with Löwdin's projections of the states", "program": "dft", "known_error": "We haven't tested it with a U on an f shell, and without a U another choice of orbitals often changes a share by 10 to 60% of itself, and typically moves a centre by 0.1 eV, or by 0.3 for an early metal's d and 0.7 for a metal's p."}, "notes": ["The DFT code projects the states on free atoms' orbitals, made orthogonal by Löwdin's method, and our own script averages over energy, so counts and shares are approximate.", "A shell's centre is the mean energy of the middle 80% of its filled states, over all its element's atoms, and its marks are the means around their 10% and 90% points. Its count includes its share of the bonds, so a formally empty shell has one too.", "What a shell has below the lowest energy that is counted, as in the 2s bands of N, O and F, is left out, so its count can be short.", "Energies are from the valence-band top, and states are counted down to −12 eV. A shell may have gaps between its marks, so its centre is a mean and needn't be a level. Weight in a distant band can pull a mark far out, and the centre too.", "The U lowers the filled states of the shell that it acts on and raises the empty ones, so these figures depend on its size.", "In reality the 5f states of Np are much changed by spin–orbit coupling and by correlation, which are left out, so their figures are only a rough guide.", "The shares of the highest filled and the lowest empty state are means over any states that are degenerate with them. Those within 0.3 eV can differ, since a flatter band nearby can outweigh that state.", "The rest of the states lies in shells that aren't named, such as most elements' outer s, or in no orbital, as between the atoms. Most metals' empty p shells aren't projected on, so their neighbours' counts and shares take in part of that weight.", "The d shell of Np is wide enough to take in part of the neighbours' states, so its weight in the filled states can be too high.", "The remaining notes are on the crystal's structure and ground state.", "Nearly all the compounds of Fr from which the hull is built are copies of like elements' compounds, so a missing competing phase is likelier than usual.", "The ground state's moments on neptunium are the spins alone, without the orbital moments that spin–orbit coupling brings. The real moments on neptunium, and their order, may be quite different, or they may vanish.", "With spin–orbit coupling a gap in r²SCAN+U is usually too narrow, so it needn't be nearer the real one than the gap without.", "r²SCAN+U can choose the wrong magnetic order, or give one to a crystal that really has none."], "caution": "The crystal's structure or ground state is in some doubt; see the notes after the results.", "values": {"filled_shells": {"Np 6d": {"electrons_per_atom": 1.3, "centre_eV": -4.2, "lower_mark_eV": -5.0, "upper_mark_eV": -3.5}, "Np 5f": {"electrons_per_atom": 3.4, "centre_eV": -1.81, "lower_mark_eV": -3.7, "upper_mark_eV": 0.0}, "F 2p": {"electrons_per_atom": 5.4, "centre_eV": -3.28, "lower_mark_eV": -4.6, "upper_mark_eV": -2.3}}, "shares_within_0.3_eV_of_the_valence_band_top_percent": {"Np 5f": 79, "F 2p": 20, "the rest": 1}, "shares_within_0.3_eV_of_the_conduction_band_bottom_percent": {"Np 5f": 85, "F 2p": 13, "the rest": 2}, "shares_of_the_highest_filled_state_percent": {"Np 5f": 78, "F 2p": 21, "the rest": 1}, "shares_of_the_lowest_empty_state_percent": {"Np 5f": 89, "F 2p": 9, "the rest": 2}, "other_spins_edge_below_the_valence_band_top_eV": 1.95, "other_spins_edge_above_the_conduction_band_bottom_eV": 0.51, "top_and_bottom_have_opposite_spins": false}, "structure": {"cell": {"a": 5.369, "b": 5.395, "c": 5.662, "alpha": 95.39, "beta": 95.58, "gamma": 96.79}, "sites": [["Fr", "1a", 0, 0, 0], ["Np", "1h", 0.5, 0.5, 0.5], ["F", "2i", 0.1672, 0.3085, 0.5806], ["F", "2i", 0.3161, 0.5801, 0.1826], ["F", "2i", 0.4246, 0.824, 0.6924]], "relaxed_in": "r²SCAN+U (U = 1 eV on Np)", "starting_structure": "a guess, made by putting other elements into another crystal's structure, with its cell estimated from like compounds, by learned potentials and a fit to DFT's volumes"}, "ground_state": {"method": "r²SCAN+U", "program": "dft", "energy_above_hull_meV_per_atom": 0, "magnetic_order": "ferromagnetic", "kind_of_order_is_decided_in_this_method": false}, "notes_on_the_results": {"notes": ["The remaining notes are on the crystal's structure and ground state.", "The crystal's relaxation began in space group R-3 with 8 atoms in the primitive cell, and didn't keep that symmetry.", "The magnetic order is undecided, since the lowest states are too close to rank with confidence.", "The electrons with a U may settle in several states, and this is the lowest that a search found in this cell. An order of f orbitals can distort a crystal far more here than it really does."]}, "run_times": {"this_property": ["r²SCAN+U single point with density of states (8 atoms, 5×5×5 k-mesh, 1,210-point k-mesh for the density of states, spin-polarised): 35 s on 16 vCPUs (AMD EPYC)."]}}